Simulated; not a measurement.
{"formula": "NdSe2", "space_group": "P2_1/c", "property": "band gap under pressure", "method": {"name": "r²SCAN+rVV10, from cells of slightly less and more volume with the shape and atoms relaxed, at 0 K", "program": "our DFT code", "known_error": "In our tests of r²SCAN on nine mostly stiff crystals without moments, the gap's dE/d ln V was on average 1.0 eV from the measured one and its dE/dP 7 meV per GPa, though a soft crystal's error per GPa can be many times that; none of those tests used our PAW files with 4f in the core."}, "notes": ["With 4f held in the core, the band edges are those of the other electrons, and the real crystal may have a 4f level between them.", "The remaining notes are on the crystal's structure and ground state.", "Nd is calculated as trivalent, with its 4f electrons held in the core, so their moment and levels are left out. Its PAW file is pslibrary's, regenerated with an added f projector that was set by agreement with VASP."], "caution": "The crystal's structure or ground state is in some doubt; see the notes after the results.", "structure": {"cell": {"a": 8.479, "b": 4.178, "c": 8.383, "beta": 90.11}, "sites": [["Nd", "4e", 0.2255, 0.2216, 0.3733], ["Se", "4e", 0.1318, 0.7434, 0.1252], ["Se", "4e", 0.498, 0.6826, 0.3822]], "relaxed_in": "r²SCAN+rVV10", "starting_structure": "a calculated one from the Materials Project"}, "values": {"gap_slope_with_pressure_meV_per_GPa": -57.4, "gap_slope_with_log_volume_eV": 4.23, "least_direct_gap_slope_with_log_volume_eV": 3.13, "hydrostatic_bulk_modulus_GPa": 73.8}, "ground_state": {"method": "r²SCAN+rVV10", "program": "our DFT code", "energy_above_hull_meV_per_atom": 0, "band_gap_eV": 0.15, "magnetic_order_without_4f_moments": "none"}, "notes_on_the_results": {"notes": ["With 1% less and more volume (steps of 0.01 in ln V), and the shape and atoms relaxed, the pressure changes by +0.75 and −0.72 GPa, which is a bulk modulus of 73.8 GPa. Each 1% of volume changes a by 0.30%, b by 0.35% and c by 0.34%, and the angles too.", "The r²SCAN+rVV10 gap changes by −42 meV when squeezed and by +43 meV when stretched, so dE/d ln V is 4.23 eV and dE/dP is −57.4 meV per GPa.", "The least direct gap changes by −31 meV when squeezed and by +31 meV when stretched, so its dE/d ln V is 3.13 eV and its dE/dP is −42.4 meV per GPa.", "The remaining notes are on the crystal's structure and ground state.", "Learned potentials relaxed some other structures of this formula and put them higher, and DFT didn't calculate them, so one may still be lower.", "In r²SCAN+rVV10, a gap as narrow as this crystal's is often half the real one, or less."]}, "run_times": {"this_property": ["Our DFT code, r²SCAN+rVV10 relaxation in a fixed cell, 7 runs (12 atoms, 150 k-points): from 12 s (1 step) to 27 s (4 steps) on 16 vCPUs (AMD EPYC), summing to 2.5 min.", "Our DFT code, r²SCAN+rVV10 single point with band energies, 3 runs (12 atoms, 72 k-points, bands at 139 k-points): 17 to 21 s each on 16 vCPUs (AMD EPYC), summing to 58 s.", "Together these used 56 vCPU-minutes."]}}